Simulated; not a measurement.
{"formula": "Nb5Se4", "space_group": "I4/m", "property": "electric field gradients and quadrupole couplings", "method": {"name": "r²SCAN", "program": "dft", "known_error": "In our tests on 74 crystals, 83 quadrupole couplings of various elements lay typically 10% from the measured ones, and within 25% four times in five, though small ones can be far off."}, "notes": ["The gradients are for atoms at rest. Vzz is the tensor's principal value of largest size. A coupling is the size of eQVzz/h, for the isotope's tabulated quadrupole moment Q (Stone, IAEA, INDC(NDS)-0833, 2021). A site's number counts its element's sites in the structure's order."], "caution": "Some of these results are doubtful; see the notes after them.", "structure": {"cell": {"a": 9.943, "c": 3.45}, "sites": [["Nb", "2a", 0, 0, 0], ["Nb", "8h", 0.3048, 0.3737, 0], ["Se", "8h", 0.0589, 0.2809, 0]], "relaxed_in": "r²SCAN", "starting_structure": "a calculated one from the Materials Project"}, "values": {"sites": {"Nb1": {"Vzz_1e21_V_per_m2": -13.2, "asymmetry": 0.0, "Vzz_axis": "along c", "isotope": "93Nb", "quadrupole_coupling_size_MHz": 102, "highest_NQR_line_MHz": 17.1}, "Nb2": {"Vzz_1e21_V_per_m2": -6.64, "asymmetry": 0.34, "Vzz_axis": "at right angles to c", "isotope": "93Nb", "quadrupole_coupling_size_MHz": 51.4, "highest_NQR_line_MHz": 8.49}, "Se": {"Vzz_1e21_V_per_m2": 4.96, "asymmetry": 0.43}}}, "ground_state": {"method": "r²SCAN", "program": "dft", "energy_above_hull_meV_per_atom": 12, "magnetic_order": "none"}, "notes_on_the_results": {"notes": ["By Löwdin's projections, Nb1's d orbitals hold 4.37 electrons, and dxy + dx²−y² − (dxz + dyz)/2 − dz² is −0.17, with z along the axis of Vzz; Nb2's d orbitals hold 4.43 electrons, and dxy + dx²−y² − (dxz + dyz)/2 − dz² is −0.18, with z along the axis of Vzz. These counts move charge from anions to cations, so they compare only between sites with like neighbours, and to about 0.03 electron. A positive imbalance makes Vzz more positive, but uneven p orbitals, which aren't counted, often outweigh it.", "At Se, a coarser mesh of k-points may change the gradient by up to a quarter, or by 0.04 × 10²¹ V/m² where it is small."]}, "run_times": {"this_property": ["r²SCAN single point with electric field gradients, 2 runs (9 atoms): 12 s (1,296 k-points) and 17 s (2,592 k-points) on 16 vCPUs (AMD EPYC).", "r²SCAN single point (9 atoms, 625 k-points): 14 s on 4 vCPUs (AMD EPYC).", "Together these used 8.7 vCPU-minutes."]}}